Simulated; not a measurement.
{"formula": "La2CoSi3", "space_group": "P6/mmm", "property": "surface energy and work function", "of": {"face": "(0 0 0 1)", "terminations": ["CoSi3, with 2 La at 2.20 Å beneath it as cut", "2 La, with CoSi3 at 2.20 Å beneath it as cut"]}, "method": {"name": "r²SCAN on a slab", "program": "dft", "known_error": "In our r²SCAN tests on four faces of Fe and Ni, work functions were 0.25 to 1.0 eV too low, and Fe's mean surface energy matched measurement; other magnets' are untested."}, "notes": ["The slab was started in the crystal's magnetic order, and no other was tried at the face.", "The surface stress is rough: in our test on one face of a metal, it went from 0.8 to 1.9 N/m with the mesh and the thickness.", "The moments are sizes, for each element's outermost atoms, however deep those lie. Each is within a sphere whose radius is about 0.4 of its atom's shortest bond, so a change in that bond at the face changes the value by that alone.", "The cut breaks 31.4 La–Si (3.19 to 3.27 Å) and 10.5 La–Co (3.22 to 3.23 Å) bonds per nm², for the two new faces together.", "The slab's two sides differ, so its energy and stress are their means, and any pair of numbers is in the order of the terminations.", "The slab is bare and stoichiometric. A learned potential (PET-OMat) chose its cut and starting positions, from which r²SCAN relaxed it, with its middle held. A reconstruction may have been missed, and no other thickness was tried."], "caution": "Some of these results are doubtful; see the notes after them.", "structure": {"cell": {"a": 8.142, "c": 4.402}, "sites": [["La", "1a", 0, 0, 0], ["La", "3f", 0.5, 0, 0], ["Co", "2d", "1/3", "2/3", 0.5], ["Si", "6m", 0.1712, 0.3424, 0.5]], "relaxed_in": "r²SCAN", "starting_structure": "a guess, made by putting other elements into a structure that a learned potential had relaxed, and scaling its cell", "slab": {"atoms": 72, "thickness_A": 13.2, "surface_cell": {"a": 8.15, "b": 14.09, "gamma": 90.0}}}, "values": {"mean_surface_energy_J_per_m2": 1.53, "work_function_eV": [4.72, 3.2], "mean_tensile_surface_stress_averaged_over_directions_N_per_m": 0.5, "outer_atoms_move_out_from_slab_middle_A": [{"Co": 0.09, "Si": -0.06}, {"La": -0.16}], "moment_within_spheres_of_topmost_atoms_μB": [{"Co": 1.83}, {"Co": 0.76}], "their_moment_within_spheres_in_the_crystal_μB": [{"Co": 0.95}, {"Co": 0.95}]}, "ground_state": {"method": "r²SCAN", "program": "dft", "energy_above_hull_meV_per_atom": 0, "magnetic_order": "antiferromagnetic"}, "notes_on_the_results": {"notes": ["Those differ slightly, which adds to the error of any difference between the runs, and can by itself fail a check.", "The remaining notes are on the crystal's structure and ground state.", "Only some starts reach its moments, and DFT often gives such a metal moments that the real one lacks, so this one's may not be real.", "In its magnetic order, a distortion shifts atoms by up to 0.01 Å, which is averaged out in the structure that is given."]}, "run_times": {"this_property": ["The learned potential PET-OMat, first guess at the structure, which DFT may not use (24 atoms): 23 s on 4 vCPUs (Intel Xeon).", "The learned potential PET-OMat, screening and relaxations of candidate slabs, 4 runs: from 28 s (at most 96 atoms, 1 face) to 91 s (at most 96 atoms, 8 faces) on 16 vCPUs (Intel Xeon), summing to 3.8 min.", "r²SCAN relaxation in a fixed cell, 3 runs (spin-polarised, cell with vacuum): from 2.2 min (48 atoms, 25 k-points, 6 steps) to 9.8 min (96 atoms, 12 k-points, 7 steps) on 16 vCPUs (Intel Xeon), summing to 17 min.", "r²SCAN single point, 8 runs (spin-polarised): from 37 s (24 atoms, 455 k-points) to 15 min (72 atoms, 28 k-points, cell with vacuum) on 16 vCPUs, summing to 39 min.", "r²SCAN relaxation in a fixed cell, with its SCF unconverged (24 atoms, 45 k-points, spin-polarised, cell with vacuum): 8.1 min on 16 vCPUs (Intel Xeon).", "r²SCAN relaxation in a fixed cell (24 atoms, 45 k-points, spin-polarised, cell with vacuum, 5 steps): 29 min on 32 vCPUs (Intel Xeon).", "Together these used 34 vCPU-hours.", "These runs were for 4 cuts of its faces together."]}}